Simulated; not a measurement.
{"formula": "Y2ZnGa5", "space_group": "I4mm", "property": "electric field gradients and quadrupole couplings", "method": {"name": "r²SCAN", "program": "dft", "known_error": "In our tests on 74 crystals, 83 quadrupole couplings of various elements lay typically 10% from the measured ones, and within 25% four times in five, though small ones can be far off."}, "notes": ["The gradients are for atoms at rest. Vzz is the tensor's principal value of largest size. A coupling is the size of eQVzz/h, for the isotope's tabulated quadrupole moment Q (Stone, IAEA, INDC(NDS)-0833, 2021). A site's number counts its element's sites in the structure's order."], "caution": "Some of these results are doubtful; see the notes after them.", "structure": {"cell": {"a": 5.96, "c": 8.538}, "sites": [["Y", "4b", 0, 0.5, 0], ["Zn", "2a", 0, 0, 0.0546], ["Ga", "2a", 0, 0, 0.4689], ["Ga", "8c", 0.2348, 0.2348, 0.7495]], "relaxed_in": "r²SCAN", "starting_structure": "a calculated one from the Alexandria database"}, "values": {"sites": {"Y": {"Vzz_1e21_V_per_m2": 0.83, "asymmetry": 0.18}, "Zn": {"Vzz_1e21_V_per_m2": 5.08, "asymmetry": 0.0, "isotope": "67Zn", "quadrupole_coupling_size_MHz": 15.0, "highest_NQR_line_MHz": 4.49}, "Ga1": {"Vzz_1e21_V_per_m2": 8.08, "asymmetry": 0.0, "Vzz_axis": "along c", "isotope": "69Ga", "quadrupole_coupling_size_MHz": 33.4, "highest_NQR_line_MHz": 16.7}, "Ga2": {"Vzz_1e21_V_per_m2": 6.78, "asymmetry": 0.08, "Vzz_axis": "at 41° to its shortest bond (to Zn)", "isotope": "69Ga", "quadrupole_coupling_size_MHz": 28.0, "highest_NQR_line_MHz": 14.0}}}, "ground_state": {"method": "r²SCAN", "program": "dft", "energy_above_hull_meV_per_atom": 89, "magnetic_order": "none"}, "notes_on_the_results": {"notes": ["By Löwdin's projections, Ga1's p orbital along the axis of Vzz holds 0.55 electrons, and the two across it 0.74 each on average; Ga2's p orbital along the axis of Vzz holds 0.62 electrons, and the two across it 0.79 each on average. These counts move charge from anions to cations, so they compare only between sites with like neighbours, and to about 0.03 electron. In our tests an imbalance of under 0.2 electron followed the gradient poorly.", "At Y and Zn, a coarser mesh of k-points may change the gradient by up to a quarter, or by 0.04 × 10²¹ V/m² where it is small."]}, "run_times": {"this_property": ["r²SCAN single point with electric field gradients (8 atoms, 14×14×14 k-mesh): 19 s on 16 vCPUs (AMD EPYC).", "r²SCAN single point with electric field gradients (8 atoms, 11×11×11 k-mesh): 30 s on 4 vCPUs (AMD EPYC).", "r²SCAN single point (8 atoms, 600 k-points): 30 s on 4 vCPUs (Intel Xeon).", "Together these used 9.1 vCPU-minutes."]}}